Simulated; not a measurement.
{"formula": "Mn2ScS4", "space_group": "P4_1", "property": "magnetic ground state among collinear orders", "method": {"name": "r²SCAN", "program": "dft", "known_error": "On insulators without a U in our tests, it told rightly whether a magnet has a net moment or is an antiferromagnet in 124 of 135, missed measured ordered moments by 0.4 μB on average, and gave an order to 9 of 22 that really have none. Its competing phases and elements may have used any of our builds. Put on one zero, their energies agreed within 0.13 meV per atom in nine of ten, but about one magnetic run in fifty ended in another state."}, "notes": ["The moments are spins alone, and a site's is that within a sphere whose radius is about 0.4 of its atom's shortest bond.", "A label such as Mn1 counts that element's sites, in the structure's order."], "caution": "Some of these results are doubtful; see the notes after them.", "values": {"magnetic_order": "antiferromagnetic", "kind_of_order_is_decided_in_this_method": false, "net_moment_μB_per_formula_unit": 0.0, "site_moments_μB": {"Mn1": [3.71, -3.71], "Mn2": [4.08, -4.08], "S1": [0.08, -0.08]}, "list_of_orders": [{"order": "spins opposed in none of the Mn–Mn pairs at 3.71 Å, half at 4.29 Å and all at 4.46 Å", "energy_meV_per_magnetic_atom": -14.3}, {"order": "spins opposed in none of the Mn–Mn pairs at 3.71 Å, half at 4.29 Å and half at 4.46 Å", "energy_meV_per_magnetic_atom": -13.6}, {"order": "spins opposed in none of the Mn–Mn pairs at 3.71 Å, 3/4 at 4.29 Å and half at 4.46 Å", "energy_meV_per_magnetic_atom": -12.9}, {"order": "spins opposed in none of the Mn–Mn pairs at 3.71 Å, 1/4 at 4.29 Å and half at 4.46 Å", "energy_meV_per_magnetic_atom": -9.6}, {"order": "parallel spins", "energy_meV_per_magnetic_atom": 0}, {"order": "spins opposed in all of the Mn–Mn pairs at 3.71 Å, half at 4.29 Å and none at 4.46 Å", "energy_meV_per_magnetic_atom": 21}, {"order": "the ground state's order (spins opposed in all of the Mn–Mn pairs at 3.71 Å, half at 4.29 Å and all at 4.46 Å)", "energy_meV_per_magnetic_atom": 25}]}, "structure": {"cell": {"a": 7.417, "c": 10.2}, "sites": [["Mn", "4a", 0.0072, 0.2461, 0], ["Mn", "4a", 0.2417, 0.7465, 0.1211], ["Sc", "4a", 0.2465, 0.4913, 0.7433], ["S", "4a", 0.0033, 0.7426, 0.7334], ["S", "4a", 0.0183, 0.2274, 0.7641], ["S", "4a", 0.2396, 0.4731, 0.9956], ["S", "4a", 0.2491, 0.5094, 0.4959]], "relaxed_in": "r²SCAN", "starting_structure": "a calculated one from the Alexandria database"}, "ground_state": {"method": "r²SCAN", "program": "dft", "energy_above_hull_meV_per_atom": 36}, "notes_on_the_results": {"notes": ["By their coarse meshes of k-points, the list's energies can be several meV off.", "The crystal's relaxation began in space group P4_122 with 28 atoms in the primitive cell, and didn't keep that symmetry.", "The magnetic order is undecided, since the runs disagree on how the lowest states rank. One of them has a net moment of 6.5 μB per formula unit, and the values are for another. Spins are opposed in all of the Mn1–Mn1 pairs at 3.63 Å and in none of the Mn1–Mn2 pairs at 4.20 Å.", "This is the lowest state found from 33 collinear starts. The list's distances and energies, per Mn, are from rougher runs with fewer k-points, on the structure relaxed from parallel spins. With the two compared states relaxed and with the full k-points, this state lies 30 meV per Mn below parallel spins. The order that is lowest in the list ends 8.5 meV per Mn above this one. The list leaves out further states, from −7.4 up. In the list, the states at −14.3, −13.6, −12.9, −9.6, 0 and +21 are metals.", "This order ends lower than in the list, after a relaxation that strains the crystal by up to 2.6% and shifts atoms by up to 0.14 Å.", "Without a U, the gap in r²SCAN of a compound with moments on an open d shell can be several times too narrow."]}}